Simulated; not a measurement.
{"property": "how strain changes a hop's barrier", "host": "fcc Cu", "formula": "Cu", "defect": "Al on a site of Cu paired with a vacancy of Cu", "symbol": "Al_Cu–v_Cu", "method": "Plane-wave PAW DFT, in a supercell of 108 sites with 4×4×4 k-points, Methfessel–Paxton smearing of 0.2 eV and the defect's own symmetry, at 0 K and without vibrations, dispersion or spin–orbit coupling. The starts are the lowest form and the highest saddle of the lowest path for long-range travel that a search with elastic bands had found in r²SCAN, without strain and with an older build. That path keeps the vacancy within 3.6 Å of the guest. PBEsol relaxed the atoms to 0.005 eV/Å without strain, and to 0.01 at each strain of the series. The saddle, to twice those forces, came from a minimum-mode search on 2×2×2 k-points that tested its curvature and order once but not its ends, and was mostly followed by relaxations across that mode and our own Newton steps along it. r²SCAN and RPBE each moved the atoms again, without strain. Each method has its own lattice and elastic constants, and its cutoff's middle is 390 eV in PBEsol, 450 eV in r²SCAN and 390 eV in RPBE. Each relaxed cell was searched for lower electronic states of that symmetry. A strained one starts from the unstrained structure and magnetic order, so another form may come lower under strain. Dipoles come from the stress less the perfect supercell's, averaged over the defect's own symmetry.", "known_error": "This kind missed its check against measurements. The main methods missed five measured migration volumes, all small and four of them in metals, by 93% of their mean size on average, and one in its sign. PBEsol came within 15% on average of ten activation volumes of diffusion in Cu, Ag, Au and Al, but those are mostly the vacancy's formation. Five interstitials' anisotropies at rest in bcc metals came within 4% on average, though four were measured only as one range. No compound or saddle's anisotropy was checked. The k-mesh suits the barrier and the migration volume, in which its error mostly cancels, but is coarse for each state's own relaxation volume and dipole. ", "definitions": "Strain and stress are positive in tension. The conventional cell's a lies along x and its b in the plane of x and y, and tensors are listed as xx, yy, zz, yz, xz and xy. The elastic dipole is minus the formation energy's slope in the strain, with the atoms' chemical potentials fixed. The relaxation volume is that energy's slope in the pressure, where 1 Å³ is 6.24 meV/GPa. It's the crystal's change of volume at a fixed number of sites. An atom's listed neighbours are only its nearest, and may leave out bonds that are over about a tenth longer. So these volumes and the series leave out the new site that a vacancy's atom may take elsewhere, which its formation volume and enthalpy would include. The barrier is the saddle's energy over the lowest form's, which needn't lie beside it, and leaves out the defect's formation. The migration dipole is the saddle's less the mean over the lowest form's orientations, and a positive migration volume means that pressure raises the barrier. Under biaxial strain the crystal is a film on the named plane with a free face, and under uniaxial stress a bar along the named direction with free sides, both by linear elasticity. Slopes are for the printed orientation under each equivalent plane or direction. The series takes at each sign the one that lowers the energy most, as if the defect could turn, and does so for the form and the saddle separately, so it gives the easiest copy of this hop, which needn't be enough for long-range travel. The barrier's slopes hold only while a strain splits the lowest form's orientations by less than kT.", "notes": ["Another saddle on the path lay within 0.15 eV of this one, and could become the highest under strain."], "host_crystal": {"space_group": "Fm-3m", "a_b_c_Å": {"PBEsol": [3.563, 3.563, 3.563], "r²SCAN": [3.576, 3.576, 3.576], "RPBE": [3.673, 3.673, 3.673]}, "volume_per_atom_Å3": {"PBEsol": 11.31, "r²SCAN": 11.43, "RPBE": 12.39}, "bulk_modulus_GPa": {"PBEsol": 168, "r²SCAN": 163, "RPBE": 124}, "elastic_constants_in_PBEsol_GPa": {"C11": 210, "C12": 148, "C44": 93}}, "lowest_form": {"structure_in_PBEsol": {"point_group_within_0.04_Å": "mm2", "in_words": "One Al has 11 Cu at 2.50 to 2.60 Å, and lies on a site of Cu, which in the perfect crystal has 12 neighbours at a mean 2.52 Å. A site of Cu, which in the perfect crystal has 12 neighbours at a mean 2.52 Å, is empty, with 1 Al at 2.43 Å and 11 Cu at 2.48 to 2.52 Å from its middle.", "nearest_atoms_Å": ["Al -0.86 -0.86 0.00", "Cu -0.89 2.61 0.00", "Cu 2.61 -0.89 0.00", "Cu 2.62 2.62 0.00", "Cu 0.86 2.62 1.77", "Cu 2.62 0.86 1.77", "Cu 0.86 2.62 -1.77", "Cu 2.62 0.86 -1.77", "Cu 0.88 -0.90 1.79", "Cu -0.90 0.88 1.79", "Cu 0.88 -0.90 -1.79", "Cu -0.90 0.88 -1.79", "Cu -2.69 0.87 0.00", "Cu 0.87 -2.69 0.00", "Cu -2.70 -0.91 1.79", "Cu -0.91 -2.70 1.79", "Cu -2.70 -0.91 -1.79", "Cu -0.91 -2.70 -1.79", "Cu -2.70 -2.70 0.00"]}, "Bader_charges_and_volumes_in_PBEsol": "Al +1.60 e and 7.5 Å³", "elastic_dipole_eV": {"PBEsol": [-1.9, -1.9, -1.0, 0.0, 0.0, -0.2], "r²SCAN": [-1.8, -1.8, -1.1, 0.0, 0.0, -0.1], "RPBE": [-1.7, -1.7, -1.2, 0.0, 0.0, 0.0]}, "relaxation_volume_Å3": {"PBEsol": -1.5, "r²SCAN": -1.5, "RPBE": -2.0}}, "saddle": {"structure_in_PBEsol": {"point_group_within_0.04_Å": "m", "in_words": "One Al has 12 Cu at 2.48 to 2.69 Å, and lies on a site of Cu, which in the perfect crystal has 12 neighbours at a mean 2.52 Å. One Cu lies between the sites, with 4 Cu at 2.33 to 2.34 Å. A site of Cu, which in the perfect crystal has 12 neighbours at a mean 2.52 Å, is empty, with 1 Al at 2.39 Å and 10 Cu at 2.42 to 2.65 Å from its middle. A site of Cu, which in the perfect crystal has 12 neighbours at a mean 2.52 Å, is empty, with 7 Cu at 2.41 to 2.50 Å and 4 Cu at 2.65 Å from its middle.", "nearest_atoms_Å": ["Al -0.62 -1.92 0.00", "Cu 0.22 0.63 0.00", "Cu 1.12 1.56 1.94", "Cu 1.12 1.56 -1.94", "Cu -0.72 -0.27 1.95", "Cu -0.72 -0.27 -1.95", "Cu -2.38 -0.18 0.00", "Cu 2.77 1.48 0.00", "Cu 1.04 3.22 0.00", "Cu 2.83 -1.99 0.00", "Cu -2.44 3.27 0.00", "Cu 1.10 -2.00 1.80", "Cu -0.69 3.28 1.77", "Cu 1.10 -2.00 -1.80", "Cu 2.83 -0.24 1.78", "Cu -0.69 3.28 -1.77", "Cu 2.83 -0.24 -1.78", "Cu -2.44 1.53 1.78", "Cu -2.44 1.53 -1.78", "Cu 1.09 -3.80 0.00"]}, "Bader_charges_and_volumes_in_PBEsol": "Al +1.60 e and 7.3 Å³; Cu +0.00 e and 13.6 Å³"}, "hop": {"largest_moves_between_its_ends": "Cu by (1.8, -1.7, 0.0) Å", "barrier_eV": {"PBEsol": 0.78, "r²SCAN": 0.76, "RPBE": 0.65}, "migration_dipole_eV": {"PBEsol": [-0.6, -0.4, 5.9, 0.0, 0.0, 0.3], "r²SCAN": [-0.4, -0.3, 5.8, 0.0, 0.0, 0.2], "RPBE": [-0.4, -0.4, 5.1, 0.0, 0.0, 0.3]}, "migration_volume_Å3": {"PBEsol": 1.6, "r²SCAN": 1.7, "RPBE": 1.8}, "slopes_of_the_barrier": {"meV_per_%_of_biaxial_strain": {"(1 1 1), (1 1 -1)": {"PBEsol": -17, "r²SCAN": -20, "RPBE": -15}, "(1 -1 -1), (1 -1 1)": {"PBEsol": -24, "r²SCAN": -24, "RPBE": -22}}, "meV_per_%_of_strain_under_uniaxial_stress": {"[1 0 0]": {"PBEsol": 29, "r²SCAN": 27, "RPBE": 23}, "[0 1 0]": {"PBEsol": 25, "r²SCAN": 25, "RPBE": 23}, "[0 0 1]": {"PBEsol": -63, "r²SCAN": -60, "RPBE": -54}}}, "classical_rates_with_an_assumed_prefactor_of_1e13_per_s": {"at_400_°C": {"log10_of_hops_per_s": {"PBEsol": 7.2, "r²SCAN": 7.3, "RPBE": 8.1}, "factor_at_1_GPa_of_pressure": {"PBEsol": 0.85, "r²SCAN": 0.83, "RPBE": 0.82}, "range_of_the_methods_in_decades": 0.9}}}, "agreement_of_the_methods": "Each of the defect's volumes and slopes has 3 methods. Of the 7 that aren't close to zero, they agree on every sign, and their range is a median 15% of the largest size.", "series_in_PBEsol": {"hydrostatic_pressure": {"volume_change_%": [-1.5, 0.0, 1.5], "pressure_GPa": [2.62, 0.0, -2.42], "lowest_form": {"mean_distance_from_Al_to_its_11_nearest_Cu_Å": [2.523, 2.537, 2.55], "mean_distance_from_an_empty_site_of_Cu_to_its_neighbours_Å": [2.48, 2.494, 2.508]}, "saddle": {"mean_distance_from_Al_to_its_12_nearest_Cu_Å": [2.55, 2.564, 2.577], "mean_distance_from_an_empty_site_of_Cu_to_its_neighbours_less_any_that_has_left_its_site_Å": [2.521, 2.534, 2.548]}, "barrier_eV": [0.802, 0.778, 0.753]}, "biaxial_strain_on_(1 1 1)_unless_another_is_named": {"strain_%": [-2.0, -1.0, 0.0, 1.0, 2.0], "stress_GPa": [-7.39, -3.45, 0.0, 3.0, 5.59], "volume_change_per_unit_strain": 1.28, "lowest_form": {"plane": ["(1 -1 -1)", "(1 -1 -1)", null, "(1 1 1)", "(1 1 1)"], "mean_distance_from_Al_to_its_11_nearest_Cu_Å": [2.517, 2.527, 2.537, 2.55, 2.563], "mean_distance_from_an_empty_site_of_Cu_to_its_neighbours_Å": [2.468, 2.481, 2.494, 2.508, 2.521]}, "saddle": {"plane": ["(1 1 1)", "(1 1 1)", null, "(1 -1 -1)", "(1 -1 -1)"], "mean_distance_from_Al_to_its_12_nearest_Cu_Å": [2.54, 2.552, 2.564, 2.575, 2.586], "mean_distance_from_an_empty_site_of_Cu_to_its_neighbours_less_any_that_has_left_its_site_Å": [2.511, 2.522, 2.534, 2.548, 2.562]}, "barrier_eV": [0.816, 0.797, 0.778, 0.752, 0.721]}, "uniaxial_stress_along_[1 0 0]_unless_another_is_named": {"strain_%": [-1.0, 0.0, 1.0], "stress_GPa": [-0.84, 0.0, 0.92], "volume_change_per_unit_strain": 0.17, "lowest_form": {"direction": ["[1 0 0]", null, "[0 0 1]"], "mean_distance_from_Al_to_its_11_nearest_Cu_Å": [2.537, 2.537, 2.541], "mean_distance_from_an_empty_site_of_Cu_to_its_neighbours_Å": [2.492, 2.494, 2.495]}, "saddle": {"direction": ["[1 0 0]", null, "[0 0 1]"], "mean_distance_from_Al_to_its_12_nearest_Cu_Å": [2.565, 2.564, 2.566], "mean_distance_from_an_empty_site_of_Cu_to_its_neighbours_less_any_that_has_left_its_site_Å": [2.532, 2.534, 2.535]}, "barrier_eV": [0.751, 0.778, 0.723]}}, "run_times": ["PBEsol relaxation and search for lower states of the perfect supercell, in the DFT code (108 atoms): 77 s on 16 vCPUs (AMD EPYC).", "PBEsol relaxation and search for lower states, in the DFT code (107 atoms): 242 s on 16 vCPUs (AMD EPYC).", "PBEsol relaxations and searches for lower states under strain of the perfect supercell, in the DFT code, 5 runs (108 atoms): 120 to 403 s each on 16 vCPUs (AMD EPYC).", "PBEsol relaxations and searches for lower states under strain, in the DFT code, 3 runs (107 atoms): 495 to 1,598 s each on 16 vCPUs (AMD EPYC).", "PBEsol saddle search, in the DFT code (107 atoms): 421 s on 16 vCPUs (AMD EPYC).", "PBEsol saddle search and search for lower states, in the DFT code (107 atoms): 553 s on 16 vCPUs (AMD EPYC).", "PBEsol saddle searches and searches for lower states under strain, in the DFT code, 2 runs (107 atoms): 885 to 944 s each on 16 vCPUs (AMD EPYC).", "PBEsol saddle searches and searches for lower states under strain, in the DFT code, in which at least one calculation stopped for want of memory (107 atoms): 262 s on 16 vCPUs (AMD EPYC).", "PBEsol saddle searches and searches for lower states under strain, in the DFT code (107 atoms): 1,101 s on 32 vCPUs (AMD EPYC).", "r²SCAN relaxation and search for lower states of the perfect supercell, in the DFT code (108 atoms): 148 s on 16 vCPUs (AMD EPYC).", "r²SCAN relaxation and search for lower states, in the DFT code (107 atoms): 382 s on 16 vCPUs (AMD EPYC).", "r²SCAN saddle search and search for lower states, in the DFT code (107 atoms): 597 s on 16 vCPUs (AMD EPYC).", "RPBE relaxation and search for lower states of the perfect supercell, in the DFT code (108 atoms): 75 s on 16 vCPUs (AMD EPYC).", "RPBE relaxation and search for lower states, in the DFT code (107 atoms): 301 s on 16 vCPUs (AMD EPYC).", "RPBE saddle search and search for lower states, in the DFT code (107 atoms): 386 s on 16 vCPUs (AMD EPYC)."]}